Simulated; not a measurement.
{"formula": "PbNpF6", "space_group": "Fm-3m", "property": "orbital make-up of the electronic states", "method": {"name": "r²SCAN+U (U = 1 eV on Np), with Löwdin's projections of the states", "program": "dft", "known_error": "We haven't tested it with a U on an f shell, and without a U another choice of orbitals often changes a share by 10 to 60% of itself, and typically moves a centre by 0.1 eV, or by 0.3 for an early metal's d and 0.7 for a metal's p."}, "notes": ["The DFT code projects the states on free atoms' orbitals, made orthogonal by Löwdin's method, and our own script averages over energy, so counts and shares are approximate.", "A shell's centre is the mean energy of the middle 80% of its filled states, over all its element's atoms, and its marks are the means around their 10% and 90% points. Its count includes its share of the bonds, so a formally empty shell has one too.", "What a shell has below the lowest energy that is counted, as in the 2s bands of N, O and F, is left out, so its count can be short.", "Energies are from the valence-band top, and states are counted down to −12 eV, or −17 for Pb 6s. A shell may have gaps between its marks, so its centre is a mean and needn't be a level. Weight in a distant band can pull a mark far out, and the centre too.", "The U lowers the filled states of the shell that it acts on and raises the empty ones, so these figures depend on its size.", "In reality the 5f states of Np are much changed by spin–orbit coupling and by correlation, which are left out, so their figures are only a rough guide.", "The shares of the highest filled and the lowest empty state are means over any states that are degenerate with them. Those within 0.3 eV can differ, since a flatter band nearby can outweigh that state.", "The rest of the states lies in shells that aren't named, such as most elements' outer s, or in no orbital, as between the atoms. Most metals' empty p shells aren't projected on, so their neighbours' counts and shares take in part of that weight.", "The d shell of Np is wide enough to take in part of the neighbours' states, so its weight in the filled states can be too high.", "These states are calculated without spin–orbit coupling, which would split Pb 6p.", "The remaining notes are on the crystal's structure and ground state.", "The ground state's moments on neptunium are the spins alone, without the orbital moments that spin–orbit coupling brings. The real moments on neptunium, and their order, may be quite different, or they may vanish.", "With spin–orbit coupling a gap in r²SCAN+U is usually too narrow, so it needn't be nearer the real one than the gap without.", "r²SCAN+U can choose the wrong magnetic order, or give one to a crystal that really has none."], "caution": "The crystal's structure or ground state is in some doubt; see the notes after the results.", "values": {"filled_shells": {"Pb 6s": {"electrons_per_atom": 1.9, "centre_eV": -5.03, "lower_mark_eV": -7.3, "upper_mark_eV": -1.3}, "Pb 6p": {"electrons_per_atom": 0.6, "centre_eV": -4.47, "lower_mark_eV": -5.2, "upper_mark_eV": -3.4}, "Np 6d": {"electrons_per_atom": 1.1, "centre_eV": -4.15, "lower_mark_eV": -5.1, "upper_mark_eV": -3.5}, "Np 5f": {"electrons_per_atom": 3.6, "centre_eV": -0.72, "lower_mark_eV": -3.7, "upper_mark_eV": 0.0}, "F 2p": {"electrons_per_atom": 5.5, "centre_eV": -3.56, "lower_mark_eV": -4.8, "upper_mark_eV": -2.8}}, "shares_within_0.3_eV_of_the_valence_band_top_percent": {"Np 5f": 88, "F 2p": 11, "the rest": 1}, "shares_within_0.3_eV_of_the_conduction_band_bottom_percent": {"Np 5f": 91, "F 2p": 6, "Pb 6p": 1, "the rest": 2}, "shares_of_the_highest_filled_state_percent": {"Np 5f": 87, "F 2p": 12, "the rest": 1}, "shares_of_the_lowest_empty_state_percent": {"Np 5f": 88, "Pb 6p": 5, "F 2p": 4, "the rest": 3}, "other_spins_edge_below_the_valence_band_top_eV": 1.04, "other_spins_edge_above_the_conduction_band_bottom_eV": 0.34, "top_and_bottom_have_opposite_spins": false}, "structure": {"cell": {"a": 9.249}, "sites": [["Pb", "4a", 0, 0, 0], ["Np", "4b", 0.5, 0.5, 0.5], ["F", "24e", 0.2649, 0, 0]], "relaxed_in": "r²SCAN+U (U = 1 eV on Np)", "starting_structure": "a calculated one from the Alexandria database"}, "ground_state": {"method": "r²SCAN+U", "program": "dft", "energy_above_hull_meV_per_atom": 74, "magnetic_order": "ferromagnetic", "kind_of_order_is_decided_in_this_method": false}, "notes_on_the_results": {"notes": ["The remaining notes are on the crystal's structure and ground state.", "The magnetic order is undecided, since the lowest states are too close to rank with confidence.", "The gap depends on the order: in r²SCAN+U and on the same k-points, another state, with opposed spins and no net moment, has a gap that is 0.11 eV wider.", "The electrons with a U may settle in several states, and this is the lowest that a search found in this cell."]}, "run_times": {"this_property": ["r²SCAN+U single point with density of states (8 atoms, 5×5×5 k-mesh, 11×11×11 k-mesh for the density of states, spin-polarised): 17 s on 16 vCPUs (Intel Xeon)."]}}